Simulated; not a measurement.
{"property": "binding energies and charge levels of a defect pair", "host": "α-Al₂O₃", "formula": "Al2O3", "space_group": "R-3c", "defect": "N on a site of O next to an interstitial H", "symbol": "N_O–H_i", "method": "The defects' values and the gaps are calculated by DFT, and not measured. The main ones are the hybrid HSE06's, with PBE0's and r²SCAN's beside them where those were obtained. The program is the DFT code, a plane-wave PAW code, at 420 eV, with one mean-value k-point in each supercell. In every functional the cell is held at r²SCAN's lattice, and the host's sites and the distances between them are r²SCAN's. At each charge r²SCAN relaxed many starts in the small cell (sites, bonds made or broken, spins and random moves), and the best of those in the main cell. HSE06 then relaxed the best few at the charges that might be stable, with further starts where a carrier might settle on one atom. PBE0, whose gap is wider, relaxed HSE06's lowest states again. Charged cells have Kumagai and Oba's correction (Phys. Rev. B 89, 195205), by our own code, with the static permittivity. Band edges are the perfect crystal's in the same functional, a hybrid's from a coarse mesh plus r²SCAN's change to a fine one, and they aren't shifted to the measured gap. As a check of the size, r²SCAN's lowest structures were relaxed again in the large cell. There is no spin–orbit coupling, dispersion term or vibrational energy. Each run's spin is collinear and fixed. Open shells with no net spin were tried only on dangling bonds in a covalent crystal, or where some moments had turned over by themselves. Holes on separate anions were mostly tried only with parallel spins, so their net spin is undecided.", "known_error": "Against 60 measured levels of pairs, most of them in Si and none a deep one in an oxide, this method's HSE06 missed by 0.09 eV on average and by at most 0.42, so close levels or spins may be in the wrong order, and 14 of the 60 came out metastable or at or beyond a band's edge. Against 18 measured binding energies HSE06 missed by 0.21 eV on average and by at most 0.74, nearly always binding too strongly. Other functionals' values weren't checked against measurements. Levels in wide-gap oxides and nitrides are probably less sure, since they move with the share of exact exchange. The large cell moved about 95% of r²SCAN's levels and bindings by 0.09 eV or less, though it tends to move a layered host's further. Searching 61 defects again, with three times the random moves, found a lower state in HSE06 for 5 of them, by 0.2 to 0.5 eV, and at 7 of 183 stable charges.", "definitions": "The two parts are nearest neighbours of their kinds of site, and an interstitial lies beside its partner or on an atom beside it. A binding energy is the separate parts' energy less the pair's, so it's positive where they attract. At a fixed charge the parts share it in the cheapest way that their counted states allow, which may leave a hole (h⁺) or an electron (e⁻) to the crystal. At a given Fermi level each has its own stable charge, and electrons come and go at that level. A neutral defect is the lowest of its neutral state and its charged ones with their carriers given to the crystal, at the band's edge or self-trapped. Each charge has the lowest sites, shape and spin that were found for it, so a level may join states on unlike sites. Levels are thermodynamic. Stable charges, structures and unlabelled values are HSE06's. A level at or just beyond an edge is of a localised state, and may lie inside the real gap, above all where HSE06's is too narrow. Another functional's values are for the same charges, from its own valence band, and may lie outside its own gap. They're left out where no such state was obtained in it, or its lowest isn't counted. A state isn't counted if a carrier has over 30% of its weight spread on the far half of the atoms, so shallow, hydrogen-like levels are missing, and such a donor or acceptor shows as charged across the gap. Nor is one in which the host breaks down at an extreme charge, by joining its anions with more holes than the parts bring or by further atoms leaving their sites, though most that have a milder charge's shape do count, as do most pairs with v_O at +2. Such states weren't searched in full. A state's energy is its cell's less the perfect cell's, with its electrons exchanged at the valence band's top and no reservoir for its atoms. Its nearest atoms are in Å from its middle. An atom's moment is the spin in its share of the cell, which can be a neighbour's dangling bond's. A small v is a vacancy.", "notes_with_values_in_HSE06_unless_they_name_another_method": ["Some of these results are doubtful; see the notes after them."], "band_gap_eV": {"HSE06": 8.11, "PBE0": 8.86, "r2SCAN": 7.14}, "binding_energies": {"at_fixed_charge": [{"reaction": "N_O(+3) + H_i(+1) → N_O–H_i(+4)", "doubt": "Undecided, since in HSE06 it would move by +0.7 eV with the rearranged states that aren't counted.", "binding_eV": {"HSE06": -0.89, "PBE0": -0.89, "r2SCAN": -0.9, "r2SCAN_in_the_large_cell": -0.87}}, {"reaction": "N_O(+1) + H_i(+1) → N_O–H_i(+2)", "binding_eV": {"HSE06": -0.06, "PBE0": -0.06, "r2SCAN": -0.32, "r2SCAN_in_the_large_cell": -0.31}}, {"reaction": "N_O(0) + H_i(+1) → N_O–H_i(+1)", "binding_eV": {"HSE06": 0.4, "PBE0": 0.39, "r2SCAN": 0.54, "r2SCAN_in_the_large_cell": 0.54}}, {"reaction": "N_O(-1) + H_i(+1) → N_O–H_i(0)", "binding_eV": {"HSE06": 2.36, "PBE0": 2.35, "r2SCAN": 2.42, "r2SCAN_in_the_large_cell": 2.41}}, {"reaction": "N_O(-1) + H_i(-1) → N_O–H_i(-2)", "binding_eV": {"HSE06": -0.42, "PBE0": -0.42, "r2SCAN": -0.42, "r2SCAN_in_the_large_cell": -0.41}}], "by_fermi_level_in_HSE06": [{"fermi_level": "the valence band's top", "reaction": "N_O(+4) + H_i(+1) + e⁻ → N_O–H_i(+4)", "doubt": "Undecided, since in HSE06 it would move by +0.9 eV with the rearranged states that aren't counted.", "binding_eV": {"HSE06": -1.07}}, {"fermi_level": "mid-gap", "reaction": "N_O(-1) + H_i(+1) → N_O–H_i(0)", "binding_eV": {"HSE06": 2.36}}, {"fermi_level": "the conduction band's bottom", "reaction": "N_O(-1) + H_i(-1) → N_O–H_i(-2)", "binding_eV": {"HSE06": -0.42}}], "between_neutral_defects_in_HSE06": {"binding_eV": {"HSE06": 5.48}, "with_their_carriers_in_the_crystal": []}}, "stable_charges_in_HSE06": [4, 2, 1, 0, -2], "charge_transition_levels": [{"transition": "(+4/+2)", "above_valence_band_eV": {"HSE06": 0.63, "PBE0": 1.01, "r2SCAN": -0.28, "r2SCAN_in_the_large_cell": -0.27}, "below_conduction_band_in_HSE06_eV": 7.48}, {"transition": "(+2/+1)", "above_valence_band_eV": {"HSE06": 0.81, "PBE0": 1.2, "r2SCAN": -0.32, "r2SCAN_in_the_large_cell": -0.32}, "below_conduction_band_in_HSE06_eV": 7.3}, {"transition": "(+1/0)", "above_valence_band_eV": {"HSE06": 0.98, "PBE0": 1.36, "r2SCAN": 0.36, "r2SCAN_in_the_large_cell": 0.36}, "below_conduction_band_in_HSE06_eV": 7.13}, {"transition": "(0/-2)", "above_valence_band_eV": {"HSE06": 6.87, "PBE0": 7.26, "r2SCAN": 6.06, "r2SCAN_in_the_large_cell": 6.05}, "below_conduction_band_in_HSE06_eV": 1.23}], "levels_of_metastable_charges_between": [{"transition": "(+4/+3)", "above_valence_band_eV": {"HSE06": 0.63, "PBE0": 1.01, "r2SCAN": -0.41, "r2SCAN_in_the_large_cell": -0.42}, "below_conduction_band_in_HSE06_eV": 7.48}, {"transition": "(+3/+2)", "above_valence_band_eV": {"HSE06": 0.63, "PBE0": 1.01, "r2SCAN": -0.14, "r2SCAN_in_the_large_cell": -0.11}, "below_conduction_band_in_HSE06_eV": 7.48}, {"transition": "(-1/-2)", "above_valence_band_eV": {"HSE06": 5.35, "r2SCAN": 4.82}, "below_conduction_band_in_HSE06_eV": 2.76}], "parts_alone": {"N_O": {"stable_charges_in_HSE06": [4, 3, 2, 1, 0, -1], "charge_transition_levels": [{"transition": "(+4/+3)", "above_valence_band_eV": {"HSE06": 0.18, "PBE0": 0.57, "r2SCAN": -0.63, "r2SCAN_in_the_large_cell": -0.61}, "below_conduction_band_in_HSE06_eV": 7.92}, {"transition": "(+3/+2)", "above_valence_band_eV": {"HSE06": 0.97, "PBE0": 1.35, "r2SCAN": -0.07, "r2SCAN_in_the_large_cell": -0.07}, "below_conduction_band_in_HSE06_eV": 7.14}, {"transition": "(+2/+1)", "above_valence_band_eV": {"HSE06": 1.11, "PBE0": 1.5, "r2SCAN": 0.1, "r2SCAN_in_the_large_cell": 0.1}, "below_conduction_band_in_HSE06_eV": 7.0}, {"transition": "(+1/0)", "above_valence_band_eV": {"HSE06": 1.27, "PBE0": 1.65, "r2SCAN": 0.53, "r2SCAN_in_the_large_cell": 0.54}, "below_conduction_band_in_HSE06_eV": 6.84}, {"transition": "(0/-1)", "above_valence_band_eV": {"HSE06": 2.94, "PBE0": 3.32, "r2SCAN": 2.23, "r2SCAN_in_the_large_cell": 2.23}, "below_conduction_band_in_HSE06_eV": 5.17}]}, "H_i": {"stable_charges_in_HSE06": [1, -1], "charge_transition_levels": [{"transition": "(+1/-1)", "above_valence_band_eV": {"HSE06": 5.49, "PBE0": 5.87, "r2SCAN": 4.64, "r2SCAN_in_the_large_cell": 4.64}, "below_conduction_band_in_HSE06_eV": 2.62}], "levels_of_metastable_charges_between": [{"transition": "(+1/0)", "above_valence_band_eV": {"HSE06": 6.06, "PBE0": 6.45, "r2SCAN": 5.1, "r2SCAN_in_the_large_cell": 5.1}, "below_conduction_band_in_HSE06_eV": 2.04}, {"transition": "(0/-1)", "above_valence_band_eV": {"HSE06": 4.91, "PBE0": 5.3, "r2SCAN": 4.18, "r2SCAN_in_the_large_cell": 4.17}, "below_conduction_band_in_HSE06_eV": 3.19}]}}, "states": [{"method": "HSE06", "charge": 6, "stable_for_fermi_levels_eV": null, "net_spin_μB": 0, "structure": "One H lies between the sites, with 1 O at 0.99 Å. One N lies between the sites, with 3 O at 1.38 to 1.40 Å and 1 Al at 2.07 Å. A 4-fold site of O is empty, 2.12 Å from the H and 1.50 Å from the N. Those two atoms are 3.28 Å apart. Of the host's other atoms, these have drawn apart: Al–O from 1.97 to 2.62 Å, Al–O from 1.86 to 2.43 Å and Al–O from 1.97 to 3.02 Å.", "energy_eV": {"HSE06": 166.999}, "of_which_Kumagai_Oba_correction_eV": 5.878}, {"method": "HSE06", "charge": 5, "stable_for_fermi_levels_eV": null, "net_spin_μB": 1, "structure": "One H lies between the sites, with 1 O at 0.99 Å. One N lies between the sites, with 2 O at 1.34 to 1.36 Å and 1 Al at 2.24 Å. A 4-fold site of O is empty, 2.93 Å from the H and 1.32 Å from the N. Those two atoms are 3.65 Å apart. Of the host's other atoms, these have drawn apart: Al–O from 1.97 to 2.78 Å. Its largest moments, in μB, are 0.60 on N, 0.14 on O and 0.11 on O.", "energy_eV": {"HSE06": 165.957}, "of_which_Kumagai_Oba_correction_eV": 4.131}, {"method": "HSE06", "charge": 4, "stable_for_fermi_levels_eV": [0.0, 0.63], "net_spin_μB": 0, "structure": "One H lies between the sites, with 1 O at 0.99 Å. One N lies between the sites, with 2 O at 1.45 to 1.48 Å and 3 Al at 2.08 to 2.27 Å. A 4-fold site of O is empty, 2.93 Å from the H and 1.10 Å from the N. Those two atoms are 3.50 Å apart. Of the host's other atoms, these have drawn apart: Al–O from 1.97 to 2.77 Å.", "energy_eV": {"HSE06": 165.828}, "of_which_Kumagai_Oba_correction_eV": 2.635, "nearest_atoms": ["H -0.93 1.50 1.18", "N 0.20 -0.98 -1.02", "O -0.99 2.15 1.92", "O 1.10 -1.67 -1.92", "O -0.83 -0.60 -2.00", "O -1.77 0.80 -0.12", "Al -2.70 2.29 0.62", "Al -0.33 -2.03 0.70", "Al -0.21 1.06 -1.12", "Al -0.12 0.76 2.96", "Al 2.33 -0.34 -1.52", "Al 2.31 -0.55 1.31", "O 0.55 2.35 -0.17", "O -0.90 -0.63 1.96", "Al -0.15 3.69 1.12", "O 2.82 -1.71 -0.14", "O 2.84 0.72 -0.15", "O -1.98 -1.82 -0.08", "Al -0.27 -1.99 -3.29", "O 1.25 0.92 -2.36", "O 1.23 -1.88 1.94", "O -3.29 1.00 2.01", "O 1.43 0.90 1.96", "O -1.64 3.58 -0.17"], "next_state_found": {"method": "HSE06", "higher_by_eV": {"HSE06": 0.17}, "net_spin_μB": 0, "structure": "One N lies between the sites, with 2 O at 1.45 to 1.47 Å and 3 Al at 2.08 to 2.26 Å. One H lies between the sites, with 1 O at 1.00 Å. A 4-fold site of O is empty, 1.10 Å from the N and 2.50 Å from the H. Those two atoms are 3.02 Å apart. Of the host's other atoms, these have drawn apart: O–Al from 1.97 to 2.82 Å."}}, {"method": "HSE06", "charge": 3, "stable_for_fermi_levels_eV": null, "net_spin_μB": 1, "structure": "One H lies between the sites, with 1 O at 0.99 Å. One N lies 0.67 Å from a 4-fold site of O, with 1 O at 1.42 Å and 3 Al at 1.96 to 2.08 Å. Those two atoms are 3.08 Å apart. Of the host's other atoms, these have drawn apart: Al–O from 1.97 to 2.87 Å. Its largest moments, in μB, are 0.72 on N.", "energy_eV": {"HSE06": 166.454}, "of_which_Kumagai_Oba_correction_eV": 1.519}, {"method": "HSE06", "charge": 2, "stable_for_fermi_levels_eV": [0.63, 0.81], "net_spin_μB": 0, "structure": "One N lies 0.59 Å from a 4-fold site of O, with 1 H at 1.03 Å, 1 O at 1.52 Å and 3 Al at 1.98 to 2.17 Å. One H lies between the sites, with 1 N at 1.03 Å, 3 O at 1.77 to 1.92 Å and 2 Al at 1.99 to 2.02 Å. Those two atoms are 1.03 Å apart. Of the host's other atoms, these have drawn apart: O–Al from 1.97 to 2.84 Å.", "energy_eV": {"HSE06": 167.08}, "of_which_Kumagai_Oba_correction_eV": 0.69, "nearest_atoms": ["N 0.26 -0.42 -0.14", "H -0.26 0.42 0.14", "O -0.12 -1.27 1.05", "O -0.05 1.25 1.69", "O -1.73 1.24 -0.57", "Al -1.14 -0.30 -1.53", "Al 1.52 1.26 0.42", "Al 1.66 -1.63 0.77", "O 0.50 2.47 -0.53", "Al -0.99 2.57 0.79", "Al -1.00 -0.12 2.50", "O 0.72 -2.87 -0.61", "Al 1.41 -1.73 -1.99"], "next_state_found": {"method": "HSE06", "higher_by_eV": {"HSE06": 0.09}, "net_spin_μB": 0, "structure": "One N lies 0.83 Å from a 4-fold site of O, with 1 H at 1.02 Å, 1 O at 1.52 Å and 2 Al at 1.90 to 1.99 Å. One H lies between the sites, with 1 N at 1.02 Å and 2 O at 1.58 to 1.91 Å. Those two atoms are 1.02 Å apart."}}, {"method": "HSE06", "charge": 1, "stable_for_fermi_levels_eV": [0.81, 0.98], "net_spin_μB": 1, "structure": "One N lies on a 4-fold site of O, with 1 H at 1.03 Å and 4 Al at 1.93 to 2.21 Å. One H lies between the sites, with 1 N at 1.03 Å, 2 O at 1.85 to 2.09 Å and 2 Al at 2.06 to 2.15 Å. Those two atoms are 1.03 Å apart. Its largest moments, in μB, are 0.65 on N.", "energy_eV": {"HSE06": 167.89}, "of_which_Kumagai_Oba_correction_eV": 0.184, "nearest_atoms": ["N -0.24 -0.24 0.38", "H 0.24 0.24 -0.38", "O 1.37 -0.32 -1.73", "Al 0.57 1.17 1.43", "Al -2.00 -0.35 -0.49", "O -1.16 0.94 -1.76", "Al 0.50 -1.81 -1.00", "Al 0.53 -1.70 1.82", "O 2.16 1.18 0.45", "Al 0.49 1.07 -2.63", "O -0.41 2.43 0.45", "O 1.88 -1.64 0.42"], "next_state_found": {"method": "HSE06", "higher_by_eV": {"HSE06": 0.28}, "net_spin_μB": 1, "structure": "One H lies between the sites, with 1 O at 0.99 Å. One N lies on a 4-fold site of O, with 4 Al at 1.88 to 2.07 Å. Those two atoms are 3.19 Å apart. Its largest moments, in μB, are 0.81 on N."}}, {"method": "HSE06", "charge": 0, "stable_for_fermi_levels_eV": [0.98, 6.87], "net_spin_μB": 0, "structure": "One N lies on a 4-fold site of O, with 1 H at 1.02 Å and 4 Al at 1.88 to 2.03 Å. One H lies between the sites, with 1 N at 1.02 Å, 2 O at 1.86 to 2.21 Å and 2 Al at 1.97 to 1.99 Å. Those two atoms are 1.02 Å apart.", "energy_eV": {"HSE06": 168.867}, "of_which_Kumagai_Oba_correction_eV": 0, "nearest_atoms": ["N 0.26 -0.25 0.36", "H -0.26 0.25 -0.36", "O -1.37 -0.21 -1.78", "Al 1.96 -0.19 -0.45", "Al -0.46 1.23 1.34", "Al -0.43 -1.65 -0.94", "Al -0.49 -1.54 1.70", "O 1.20 1.07 -1.79", "O -2.11 1.29 0.41", "Al -0.45 1.18 -2.64", "O 0.47 2.57 0.42", "O -1.94 -1.59 0.39"]}, {"method": "HSE06", "charge": -1, "stable_for_fermi_levels_eV": null, "net_spin_μB": 1, "structure": "One N lies on a 4-fold site of O, with 4 Al at 1.82 to 1.89 Å. One H lies between the sites, with 2 Al at 1.93 to 1.96 Å and 6 O at 2.02 to 2.04 Å. Those two atoms are 3.55 Å apart. Its largest moments, in μB, are 0.65 on H.", "energy_eV": {"HSE06": 177.262}, "of_which_Kumagai_Oba_correction_eV": 0.154}, {"method": "HSE06", "charge": -2, "stable_for_fermi_levels_eV": [6.87, 8.11], "net_spin_μB": 0, "structure": "One N lies on a 4-fold site of O, with 4 Al at 1.82 to 1.96 Å. One H lies between the sites, with 2 Al at 1.64 to 1.69 Å. Those two atoms are 3.43 Å apart.", "energy_eV": {"HSE06": 182.611}, "of_which_Kumagai_Oba_correction_eV": 0.613, "nearest_atoms": ["N -0.35 0.59 -1.57", "H 0.35 -0.59 1.57", "Al 0.36 -0.61 3.21", "Al 0.32 -0.53 -0.11", "Al 0.37 2.09 -0.86", "Al -1.96 0.74 -2.42", "Al 0.35 -0.60 -2.84", "O -1.47 -0.76 0.50", "O 1.22 1.02 0.50", "O 1.34 -2.09 0.46", "O -0.63 0.89 2.74", "O 2.16 -0.51 2.73", "O -0.44 -2.22 2.72", "O -0.38 -1.97 -1.65", "O 1.90 -0.65 -1.66"], "next_state_found": {"method": "HSE06", "higher_by_eV": {"HSE06": 0.08}, "net_spin_μB": 0, "structure": "One N lies on a 4-fold site of O, with 4 Al at 1.81 to 1.89 Å and 1 H at 2.25 Å. One H lies between the sites, with 2 Al at 1.59 to 1.62 Å. Those two atoms are 2.25 Å apart."}}], "search": {"charges_tried": [-4, -3, -2, -1, 0, 1, 2, 3, 4, 5, 6], "r2SCAN_relaxations_in_the_small_cell": 710, "r2SCAN_relaxations_in_the_main_cell": 87, "HSE06_relaxations": 43}, "host_crystal": {"lattice": "relaxed in r²SCAN", "primitive_cell_Å": ["-4.7587 0.0000 0.0000", "2.3794 -4.1212 0.0000", "-2.3794 1.3737 4.3315"], "atoms_Å": ["Al -4.7587 0.0000 1.9243", "Al 0.0000 -2.7474 2.4072", "Al -2.3794 -1.3737 0.2415", "Al -2.3794 -1.3737 4.0901", "O -3.3008 0.0000 3.2487", "O -1.4579 -2.7474 1.0829", "O -3.1083 -2.8586 3.2487", "O -1.6504 0.1112 1.0829", "O -0.7289 -1.2626 3.2487", "O -4.0298 -1.4849 1.0829"], "static_permittivity_in_r2SCAN_xx_yy_zz": [9.3, 9.3, 11.3], "supercells": {"small": {"atoms": 80, "nearest_image_Å": 9.5}, "main": {"atoms": 190, "nearest_image_Å": 12.7, "matrix": [[-2, -3, -1], [0, 2, -1], [3, 0, -1]], "k_point": [0.23, -0.23, -0.25]}, "large": {"atoms": 380, "nearest_image_Å": 16.1}}}, "notes_on_the_results": {"notes_with_values_in_HSE06_unless_they_name_another_method": ["N_O–H_i(+4) has a charge correction of 2.6 eV, so its energy is less sure.", "N_O–H_i(+4) fits a point charge poorly, so its correction may be off by 0.2 eV, by a rough estimate.", "N_O–H_i(+3) has a state in which atoms of the host have joined or left their sites, which isn't counted, whether the host or a guest holds the further holes. It would lie under the less positive charges for a Fermi level below 0.91 eV.", "N_O–H_i(+4) has a state in which atoms of the host have joined or left their sites, which isn't counted, whether the host or a guest holds the further holes. It would lie under the less positive charges for a Fermi level below 0.91 eV. The state that is given lies 0.67 eV above it.", "N_O–H_i(+5) has a state in which atoms of the host have joined or left their sites, which isn't counted, whether the host or a guest holds the further holes. It would lie under the less positive charges for a Fermi level below 0.82 eV.", "N_O–H_i(+6) has a state in which atoms of the host have joined or left their sites, which isn't counted, whether the host or a guest holds the further holes. It would lie under the less positive charges for a Fermi level below 0.25 eV.", "N_O(+4) has a charge correction of 2.7 eV, so its energy is less sure.", "N_O(+1) has another spin within 0.1 eV, so its spin is undecided.", "N_O(+5) has a state in which atoms of the host have joined or left their sites, which isn't counted, whether the host or a guest holds the further holes. It would lie under the less positive charges for a Fermi level below 0.24 eV."]}, "run_times": ["search of many r²SCAN relaxations, four at a time, in the small cell, 14 runs (80 to 81 atoms): 432 to 1,243 s each on 16 vCPUs (AMD EPYC).", "r²SCAN relaxation, in the main cell, 88 runs: 32 to 230 s each on 8 vCPUs (AMD EPYC).", "HSE06 band edges, in the primitive cell (10 atoms): 9 s on 32 vCPUs (AMD EPYC).", "r²SCAN band edges, in the primitive cell, 2 runs (10 atoms): 8 to 29 s each on 32 vCPUs (AMD EPYC).", "HSE06 relaxation, in the main cell, 44 runs: 5 to 21 s each on one H100.", "r²SCAN relaxation, in the large cell: 32 s on 32 vCPUs (AMD EPYC).", "r²SCAN relaxation, in the large cell, 7 runs: 5 to 12 s each on one H100.", "PBE0 relaxation, in the main cell, 8 runs: 5 to 8 s each on one H100.", "PBE0 band edges, in the primitive cell (10 atoms): 10 s on 32 vCPUs (AMD EPYC)."]}